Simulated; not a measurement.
{"formula": "RbInBr2", "space_group": "Pmmn", "property": "relaxed structure and formation energy", "method": {"name": "r²SCAN+rVV10", "program": "dft"}, "notes": ["A learned potential took the relaxation's first steps, and DFT finished it. No distortion of lower symmetry was looked for, except any that an order of spins or orbitals brings, so the crystal may be unstable against one.", "The hull is built from a list of measured and predicted phases of these elements, in the same method. Most of those were relaxed by a learned potential and then loosely by DFT, which in a few left the potential's cell as it was.", "A label such as Br1 counts that element's sites, in the structure's order.", "The formation energy is relative to bcc Rb, fcc In and solid Br₂.", "The gap of a halide in r²SCAN+rVV10 is typically 25 to 35% too narrow, by our tests."], "structure": {"origin_choice": 2, "cell": {"a": 4.744, "b": 6.702, "c": 9.49}, "sites": [["Rb", "2a", 0.25, 0.25, 0.1316], ["In", "2a", 0.25, 0.25, 0.6256], ["Br", "2b", 0.25, 0.75, 0.1277], ["Br", "2b", 0.25, 0.75, 0.613]], "relaxed_in": "r²SCAN+rVV10", "before_relaxation": {"source": "a calculated one from the Alexandria database", "space_group": "Pmmn", "origin_choice": 2, "cell": {"a": 4.851, "b": 6.846, "c": 9.689}, "sites": [["Rb", "2a", 0.25, 0.25, 0.13], ["In", "2a", 0.25, 0.25, 0.6232], ["Br", "2b", 0.25, 0.75, 0.1314], ["Br", "2b", 0.25, 0.75, 0.6139]]}}, "values": {"formation_energy_eV_per_atom": -1.316, "energy_above_hull_meV_per_atom": 57, "cohesive_energy_eV_per_atom": 2.93, "band_gap_eV": 2.77, "gap_is_direct": false, "least_direct_gap_eV": 2.85, "density_g_per_cm3": 3.96, "volume_Å3_per_atom": 37.72, "magnetic_order": "none", "dimensions_of_bonding": 3, "is_polar": false, "nearest_neighbours_Å": {"In–Br": 3.28, "Rb–Br": 3.35}, "neighbours": {"Rb": "6 Br (2 at 3.35, 2 at 3.39 and 2 at 3.42 Å) [RbBr₆ octahedron]", "In": "6 Br (2 at 3.28, 2 at 3.33 and 2 at 3.35 Å) [InBr₆ octahedron]", "Br1": "2 In at 3.33 Å and 4 Rb (2 at 3.35 and 2 at 3.42 Å)", "Br2": "4 In (2 at 3.28 and 2 at 3.35 Å) and 2 Rb at 3.39 Å"}, "lowest_mixture_of_other_formulas": [{"formula": "Rb3InBr6", "space_group": "Pnma", "share_of_atoms": 0.833, "formation_energy_eV_per_atom": -1.648, "structure_is_by_analogy": true}, {"formula": "In", "share_of_atoms": 0.167}], "energy_above_that_mixture_meV_per_atom": 57}, "notes_on_the_results": {"notes": ["Through its 6 Br, In shares edges with 6 In, and corners with 2 In (In–Br–In 176°). That count leaves out Rb.", "Another structure of this formula, one from OQMD in space group P4/mmm, lies 6 meV per atom below the crystal. That structure has a formation energy of −1.323 eV per atom and 37.2 Å³ per atom, and is listed with 4 atoms in its primitive cell. On its own mesh of k-points, that structure's gap is 1.9 eV in r²SCAN+rVV10.", "No moments survive from a start with parallel spins.", "The band gap is indirect, from the zone-boundary point k = (0.5, 0.5, 0.5) to the zone-boundary point k = (0, 0.5, 0.5). The least direct gap lies at the zone-boundary point k = (0, 0.5, 0.5). Here k is in the reciprocal axes of the conventional cell."], "on_the_method": {"known_error": "On compounds with a large volume per atom in our tests, it missed measured formation enthalpies by 0.06 eV per atom and volumes by 1.7% on average. Its competing phases and elements may have used any of our builds. Put on one zero, their energies agreed within 0.13 meV per atom in nine of ten, but about one magnetic run in fifty ended in another state."}}, "run_times": {"relaxation_and_ground_state": ["The learned potential PET-MAD, first guess at the structure, which DFT may not use (8 atoms): 10 s on 4 vCPUs (AMD EPYC).", "r²SCAN+rVV10 single point (8 atoms, 36 k-points, spin-polarised): 18 s on 4 vCPUs (Intel Xeon).", "r²SCAN+rVV10 relaxation (8 atoms, 36 k-points, 6 steps): 22 s on 4 vCPUs (Intel Xeon).", "r²SCAN+rVV10 relaxation (8 atoms, 120 k-points, 4 steps): 13 s on 16 vCPUs (Intel Xeon).", "r²SCAN+rVV10 single point with band energies (8 atoms, 36 k-points, bands at 73 k-points): 6 s on 16 vCPUs (Intel Xeon).", "r²SCAN+rVV10 single point with band energies, 2 runs (8 atoms, 36 k-points): 11 s (bands at 10 k-points) and 14 s (bands at 43 k-points) on 4 vCPUs (Intel Xeon).", "Together these used 10 vCPU-minutes."]}}